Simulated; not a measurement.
{"formula": "ZrV3O9", "space_group": "Cc", "property": "surface energy and band edges", "of": {"face": "(1 1 0)", "terminations": ["O, with O at 0.37 Å and O at 0.46 Å beneath it as cut", "O, with VO at 0.28 Å beneath it as cut"]}, "method": {"name": "r²SCAN+U (U = 1 eV on V) on a slab", "program": "dft"}, "notes": ["The cut breaks 4.2 V–O (1.70 to 1.84 Å) and 2.8 Zr–O (2.07 to 2.09 Å) bonds per nm², for the two new faces together.", "The slab's two sides differ, so its energy and stress are their means, and any pair of numbers is in the order of the terminations.", "In the slab, the orbitals that have a U started from the crystal's own filling. The free atoms were slightly shaken. The outer ions' other fillings weren't searched, and one may lie lower.", "The slab is bare and stoichiometric. A learned potential (PET-OMat) chose its cut and starting positions, from which r²SCAN+U relaxed it, with its middle held.", "The remaining notes are on the crystal's structure and ground state.", "r²SCAN+U can choose the wrong magnetic order, or give one to a crystal that really has none.", "A U can give moments to a compound with one d electron that really has none, as it does the metal SrVO₃, and VO₂, whose ions really pair."], "caution": "Some of these results are doubtful; see the notes after them.", "values": {"mean_surface_energy_J_per_m2": null, "ionisation_energy_eV": null, "electron_affinity_eV": null}, "structure": {"cell": {"a": 14.614, "b": 7.177, "c": 10.494, "beta": 126.59}, "sites": [["Zr", "4a", 0, 0.2435, 0], ["V", "4a", 0.129, 0.4064, 0.8186], ["V", "4a", 0.2542, 0.0427, 0.7554], ["V", "4a", 0.3637, 0.3983, 0.6741], ["O", "4a", 0.0266, 0.3528, 0.8423], ["O", "4a", 0.0914, 0.4563, 0.1613], ["O", "4a", 0.145, 0.0805, 0.1013], ["O", "4a", 0.2009, 0.1934, 0.822], ["O", "4a", 0.2461, 0.4896, 0.5034], ["O", "4a", 0.3241, 0.1718, 0.6957], ["O", "4a", 0.3489, 0.1059, 0.3998], ["O", "4a", 0.4028, 0.4698, 0.3316], ["O", "4a", 0.4698, 0.3779, 0.655]], "relaxed_in": "r²SCAN+U (U = 1 eV on V)", "starting_structure": "a calculated one from the Alexandria database", "slab": {"atoms": 52, "thickness_A": 12.2, "surface_cell": {"a": 8.14, "b": 9.22, "gamma": 105.9}}}, "ground_state": {"method": "r²SCAN+U", "program": "dft", "energy_above_hull_meV_per_atom": 50, "magnetic_order": "ferromagnetic", "kind_of_order_is_decided_in_this_method": false}, "notes_on_the_results": {"notes": ["Those differ slightly, which adds to the error of any difference between the runs, and can by itself fail a check.", "The slab, or the cell that it's set against, may not have kept the crystal's state of spins and orbitals, since the slab has under a quarter of that cell's gap. So its figures are unreliable, and none is given as a value.", "The remaining notes are on the crystal's structure and ground state.", "The magnetic order is undecided, since the lowest states are too close to rank with confidence."], "on_the_method": {"known_error": "None applies, since it gives no value."}}, "run_times": {"this_property": ["The learned potential PET-OMat, first guess at the structure, which DFT may not use (26 atoms): 19 s on 4 vCPUs (AMD EPYC).", "The learned potential PET-OMat, screening and relaxations of candidate slabs, 5 runs: from 90 s (at most 96 atoms, 1 face) to 6.9 min (at most 96 atoms, 12 faces) on 16 vCPUs, summing to 17 min.", "r²SCAN+U single point, 2 runs (130 atoms, spin-polarised, cell with vacuum): 12 min (12 k-points) and 30 min (35 k-points) on 32 vCPUs (AMD EPYC).", "r²SCAN+U single point, 18 runs (spin-polarised): from 29 s (52 atoms, 4 k-points, cell with vacuum) to 19 min (78 atoms, 42 k-points, cell with vacuum) on 16 vCPUs (AMD EPYC), summing to 1.7 h.", "r²SCAN+U relaxation in a fixed cell, 8 runs (spin-polarised): from 2.5 min (26 atoms, 96 k-points, 8 steps) to 8.3 min (52 atoms, 9 k-points, cell with vacuum, 18 steps) on 16 vCPUs (AMD EPYC), summing to 41 min.", "r²SCAN+U single point with band energies, 2 runs (spin-polarised): 23 s (26 atoms, 45 k-points, bands at 1 k-point) and 5.0 min (78 atoms, 16 k-points, bands at 17 k-points, cell with vacuum) on 16 vCPUs (AMD EPYC).", "r²SCAN+U single point with band energies (26 atoms, 18 k-points, bands at 1 k-point, spin-polarised): 32 s on 4 vCPUs (AMD EPYC).", "HSE06 single point with band energies (26 atoms, 18 k-points, bands at 2 k-points, spin-polarised): 75 s on 16 vCPUs (AMD EPYC).", "HSE06 single point (52 atoms, 4 k-points, spin-polarised, cell with vacuum): 77 min on 16 vCPUs (AMD EPYC).", "r²SCAN+U single point (78 atoms, 12 k-points, spin-polarised, cell with vacuum): 34 min on 16 vCPUs (AMD EPYC).", "Together these used 97 vCPU-hours.", "These runs were for 5 cuts of its faces together."]}}